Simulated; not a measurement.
{"series": "Ions by the loss of Me from BMe₃₋ₙIₙ, in the gas", "what_changes": "the number of Me ligands that I replaces, n", "about": "These values are gathered from the members' own records, and the series may have further members that aren't given here. A pair of members is compared in the methods that have both. The methods disagree on it if two put it in opposite orders, each by more than any stated margin, and it's otherwise too close to tell if one is within that margin. Signs are counted likewise. A percentage is null where the mean size is within the margin. Agreement between methods doesn't show that they're right.", "quantities": [{"quantity": "the threshold at 0 K of dissociative attachment, with the electron on what is lost, in eV", "methods_and_checks": ["A threshold is the least energy that an electron has to bring for the parts at rest, with no barrier or resonance calculated, and a negative one means that the step gives out energy. Single points in PySCF, in a triple-zeta basis with diffuse functions (quadruple zeta for CCSD(T)), on ωB97X-D3(BJ) structures, with a shared spin–orbit shift and, unless the value is vertical, zero-point energy. A member may never have been made. Each ion has the lowest form that any start reached. Other isomers weren't searched for, and may lie lower. Thresholds of attachment aren't checked against measurements."], "members": [{"member": "e⁻ + BMe3 → BMe2 + CH3⁻", "ωB97M-V": 4.43, "PBE0-D3(BJ)": 4.37, "r²SCAN-D4": 4.2, "B2GP-PLYP-D3(BJ)": 4.37, "CCSD(T)": 4.35}, {"member": "e⁻ + BMe2I → BMeI + CH3⁻", "ωB97M-V": 4.48, "PBE0-D3(BJ)": 4.4, "r²SCAN-D4": 4.22, "B2GP-PLYP-D3(BJ)": 4.4, "CCSD(T)": 4.34}, {"member": "e⁻ + BMeI2 → BI2 + CH3⁻", "ωB97M-V": 4.43, "PBE0-D3(BJ)": 4.35, "r²SCAN-D4": 4.14, "B2GP-PLYP-D3(BJ)": 4.34, "CCSD(T)": 4.25}], "agreement": {"margin": 0.05, "all methods": {"on_each_member's_sign": {"agree": 3, "disagree": 0}, "on_each_pair's_order": {"agree": 0, "disagree": 0, "too_close_to_tell": 3}}, "PBE0-D3(BJ) against ωB97M-V": {"on_each_member's_sign": {"agree": 3, "disagree": 0}, "on_each_pair's_order": {"agree": 0, "disagree": 0, "too_close_to_tell": 3}, "mean_difference": -0.0733, "mean_absolute_difference_as_percent_of_the_mean_size": 1.6, "mean_absolute_difference_in_changes_between_members_as_percent_of_their_mean_size": null}, "r²SCAN-D4 against ωB97M-V": {"on_each_member's_sign": {"agree": 3, "disagree": 0}, "on_each_pair's_order": {"agree": 0, "disagree": 0, "too_close_to_tell": 3}, "mean_difference": -0.26, "mean_absolute_difference_as_percent_of_the_mean_size": 5.8, "mean_absolute_difference_in_changes_between_members_as_percent_of_their_mean_size": null}, "B2GP-PLYP-D3(BJ) against ωB97M-V": {"on_each_member's_sign": {"agree": 3, "disagree": 0}, "on_each_pair's_order": {"agree": 0, "disagree": 0, "too_close_to_tell": 3}, "mean_difference": -0.0767, "mean_absolute_difference_as_percent_of_the_mean_size": 1.7, "mean_absolute_difference_in_changes_between_members_as_percent_of_their_mean_size": null}, "CCSD(T) against ωB97M-V": {"on_each_member's_sign": {"agree": 3, "disagree": 0}, "on_each_pair's_order": {"agree": 0, "disagree": 0, "too_close_to_tell": 3}, "mean_difference": -0.133, "mean_absolute_difference_as_percent_of_the_mean_size": 3.0, "mean_absolute_difference_in_changes_between_members_as_percent_of_their_mean_size": null}}}, {"quantity": "the threshold at 0 K of dissociative ionisation, in eV", "methods_and_checks": ["A threshold is the least energy that an electron has to bring for the parts at rest, with no barrier or resonance calculated, and a negative one means that the step gives out energy. Single points in PySCF, in a triple-zeta basis with diffuse functions (quadruple zeta for CCSD(T)), on ωB97X-D3(BJ) structures, with a shared spin–orbit shift and, unless the value is vertical, zero-point energy. A member may never have been made. Each ion has the lowest form that any start reached. Other isomers weren't searched for, and may lie lower. The check that follows covers only the members that are marked as within it. On 16 measured thresholds of dissociative ionisation (of halomethanes, three hydrides and three carbonyls), ωB97M-V is off by a mean of 0.25 eV (2.1%), which passes the limit of 3% that was set beforehand, as do its trends."], "members": [{"member": "e⁻ + BMe3 → BMe2⁺ + CH3 + 2 e⁻", "ωB97M-V": 10.35, "PBE0-D3(BJ)": 10.37, "r²SCAN-D4": 10.18, "B2GP-PLYP-D3(BJ)": 10.31, "CCSD(T)": 10.47}, {"member": "e⁻ + BMe2I → BMeI⁺ + CH3 + 2 e⁻", "ωB97M-V": 10.93, "PBE0-D3(BJ)": 10.91, "r²SCAN-D4": 10.71, "B2GP-PLYP-D3(BJ)": 10.8, "CCSD(T)": 10.91}, {"member": "e⁻ + BMeI2 → BI2⁺ + CH3 + 2 e⁻", "ωB97M-V": 11.22, "PBE0-D3(BJ)": 11.16, "r²SCAN-D4": 10.92, "B2GP-PLYP-D3(BJ)": 11.01, "CCSD(T)": 11.1}], "agreement": {"margin": 0.05, "all methods": {"on_each_member's_sign": {"agree": 3, "disagree": 0}, "on_each_pair's_order": {"agree": 3, "disagree": 0}}, "PBE0-D3(BJ) against ωB97M-V": {"on_each_member's_sign": {"agree": 3, "disagree": 0}, "on_each_pair's_order": {"agree": 3, "disagree": 0}, "mean_difference": -0.02, "mean_absolute_difference_as_percent_of_the_mean_size": 0.3, "mean_absolute_difference_in_changes_between_members_as_percent_of_their_mean_size": 9.2}, "r²SCAN-D4 against ωB97M-V": {"on_each_member's_sign": {"agree": 3, "disagree": 0}, "on_each_pair's_order": {"agree": 3, "disagree": 0}, "mean_difference": -0.23, "mean_absolute_difference_as_percent_of_the_mean_size": 2.1, "mean_absolute_difference_in_changes_between_members_as_percent_of_their_mean_size": 14.9}, "B2GP-PLYP-D3(BJ) against ωB97M-V": {"on_each_member's_sign": {"agree": 3, "disagree": 0}, "on_each_pair's_order": {"agree": 3, "disagree": 0}, "mean_difference": -0.127, "mean_absolute_difference_as_percent_of_the_mean_size": 1.2, "mean_absolute_difference_in_changes_between_members_as_percent_of_their_mean_size": 19.5}, "CCSD(T) against ωB97M-V": {"on_each_member's_sign": {"agree": 3, "disagree": 0}, "on_each_pair's_order": {"agree": 3, "disagree": 0}, "mean_difference": -0.00667, "mean_absolute_difference_as_percent_of_the_mean_size": 0.8, "mean_absolute_difference_in_changes_between_members_as_percent_of_their_mean_size": 27.6}}}, {"quantity": "the threshold at 0 K of dissociative attachment, with the electron on what remains, in eV", "methods_and_checks": ["A threshold is the least energy that an electron has to bring for the parts at rest, with no barrier or resonance calculated, and a negative one means that the step gives out energy. Single points in PySCF, in a triple-zeta basis with diffuse functions (quadruple zeta for CCSD(T)), on ωB97X-D3(BJ) structures, with a shared spin–orbit shift and, unless the value is vertical, zero-point energy. A member may never have been made. Each ion has the lowest form that any start reached. Other isomers weren't searched for, and may lie lower. Thresholds of attachment aren't checked against measurements."], "members": [{"member": "e⁻ + BMe3 → BMe2⁻ + CH3", "ωB97M-V": 4.43, "PBE0-D3(BJ)": 4.41, "r²SCAN-D4": 4.23, "B2GP-PLYP-D3(BJ)": 4.36, "CCSD(T)": 4.24}, {"member": "e⁻ + BMe2I → BMeI⁻ + CH3", "ωB97M-V": 3.42, "PBE0-D3(BJ)": 3.49, "r²SCAN-D4": 3.32, "B2GP-PLYP-D3(BJ)": 3.44, "CCSD(T)": 3.27}, {"member": "e⁻ + BMeI2 → BI2⁻ + CH3", "ωB97M-V": 2.52, "PBE0-D3(BJ)": 2.55, "r²SCAN-D4": 2.34, "B2GP-PLYP-D3(BJ)": 2.55, "CCSD(T)": 2.34}], "agreement": {"margin": 0.05, "all methods": {"on_each_member's_sign": {"agree": 3, "disagree": 0}, "on_each_pair's_order": {"agree": 3, "disagree": 0}}, "PBE0-D3(BJ) against ωB97M-V": {"on_each_member's_sign": {"agree": 3, "disagree": 0}, "on_each_pair's_order": {"agree": 3, "disagree": 0}, "mean_difference": 0.0267, "mean_absolute_difference_as_percent_of_the_mean_size": 1.2, "mean_absolute_difference_in_changes_between_members_as_percent_of_their_mean_size": 4.7}, "r²SCAN-D4 against ωB97M-V": {"on_each_member's_sign": {"agree": 3, "disagree": 0}, "on_each_pair's_order": {"agree": 3, "disagree": 0}, "mean_difference": -0.16, "mean_absolute_difference_as_percent_of_the_mean_size": 4.6, "mean_absolute_difference_in_changes_between_members_as_percent_of_their_mean_size": 5.2}, "B2GP-PLYP-D3(BJ) against ωB97M-V": {"on_each_member's_sign": {"agree": 3, "disagree": 0}, "on_each_pair's_order": {"agree": 3, "disagree": 0}, "mean_difference": -0.00667, "mean_absolute_difference_as_percent_of_the_mean_size": 1.2, "mean_absolute_difference_in_changes_between_members_as_percent_of_their_mean_size": 5.2}, "CCSD(T) against ωB97M-V": {"on_each_member's_sign": {"agree": 3, "disagree": 0}, "on_each_pair's_order": {"agree": 3, "disagree": 0}, "mean_difference": -0.173, "mean_absolute_difference_as_percent_of_the_mean_size": 5.0, "mean_absolute_difference_in_changes_between_members_as_percent_of_their_mean_size": 2.1}}}]}